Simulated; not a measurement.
{"material": "amorphous SiO₂/largely crystalline HfO₂ with an oxide layer of 75% Sc and 25% Sm", "family": "dipole layers between amorphous silica and largely crystalline hafnia", "design": {"dopant": "Sm", "codopant": "Sc", "share": 75}, "added_cations_1e14_per_cm2": {"Sc": 5.44, "Sm": 1.81}, "method": "Learned potentials made this structure. NEP89 quenched the two films, and PET-MAD relaxed them, and then, with every mass set to 25 u, melted the middle of the stack at 5000 K, held it at 3200 K for 4.5 ps, cooled it to 1400 K in 9 ps and then to 100 K, and relaxed it. r²SCAN in our DFT code at 500 eV (PAW, Γ point, dipole correction) then relaxed it for up to 12 steps, towards 0.12 eV/Å. Atoms tagged 0 stayed where the potentials put them, and those tagged 2 moved as one body. The undoped stacks' and crystalline oxides' values were calculated beforehand in our DFT code, with the same PAW files. A threshold shift is the vacuum step of a blank, which is the same stack with a layer of HfO₂, less this stack's. The learned potential is poor for open 4f shells, so it melted Y in place of Sm, and only the DFT relaxation tells the two apart. There Sm is trivalent, with its 4f electrons held in the core, so their levels are left out of the gap.", "check_against_measurements": "This method missed its check: for six elements, differences between mean shifts were 0.32 V off, where 0.25 was allowed and predicting no change gives 0.44. That supports a large change's direction, and not its size. The other quantities are unchecked. Measured with Sc alone, in other stacks: −0.05 V for a whole film of its oxide, with fixed charge taken out (Adachi et al., ECS Transactions 11(4), 157, 2007). No measured shift was compared for Sm.", "limits": "There is no silicon channel, gate metal or fixed charge, and the layer was put at the interface by hand. The potentials have no explicit long-range electrostatics. PET-MAD's energies favour large dipoles more than r²SCAN's do, so it probably exaggerates differences between layers. The slab's free faces can set its gap. The melt's height is fixed by an assumed volume for each oxide, which the added thickness mostly repeats.", "note": "This is one small glass. Its step scatters from glass to glass by 0.6 to 1.2 V, depending on the layer, so only the mean of many is a prediction. A state's shares are as our DFT code divides it among the atoms, and another division would give other shares.", "caution": "Some of these results are doubtful; see the notes after them.", "zero_of_the_shifts": "The blank only adds HfO₂ to HfO₂, which should shift nothing, yet its vacuum step lies 0.26 ± 0.05 V from that of the stack with no layer, for an unknown cause. So the zero of these shifts is unsure by about that much, and those from the blank were mostly more negative than the measured ones. This layer's mean shift is negative from the blank and positive from the stack with no layer, so the calculation doesn't show which way it moves a threshold.", "threshold_shift_of_all_cells_V": {"mean": -0.193, "standard_error": 0.064, "cells": 128, "mean_from_the_stack_with_no_layer": 0.072}, "r2SCAN": {"vacuum_step_hafnia_less_silica_eV": -2.541, "slab_gap_eV": 3.676, "highest_filled_state_shares": {"O": 0.95, "Si": 0.02, "Hf": 0.0, "Sc": 0.01, "Sm": 0.01}, "lowest_empty_state_shares": {"O": 0.39, "Si": 0.0, "Hf": 0.6, "Sc": 0.0, "Sm": 0.0}, "threshold_shift_V": 0.97, "largest_force_left_eV_per_angstrom": 0.092, "dopants": {"Sc": {"effective_coordination_number": 4.5, "oxygen_bond_angstrom": 2.04, "share_of_its_oxygens_on_Si": 0.28, "share_of_its_oxygens_on_Hf": 0.64}, "Sm": {"effective_coordination_number": 4.03, "oxygen_bond_angstrom": 2.244, "share_of_its_oxygens_on_Si": 0.25, "share_of_its_oxygens_on_Hf": 0.5}}, "Si_O_Si_bridges": 43, "oxygens_on_one_Si": 10, "O_O_bonds": 0}, "structure_from_the_learned_potentials": {"cell_angstrom": [10.5, 10.5, 29.0], "elements": "O Si Si O O Si Si O O Si O O O O O O Si Si O O O O O Si O O O O O Si O O Si Si Si O O O O O Si O Si O O Si O Si O O O O O O Si Si Si O Si O Si O O O O O Si Si Si O O O O O O O Hf O O Hf Hf O Hf O Hf O O Hf O O O Hf O O Hf O Hf O O Hf O O O O Hf O O O Hf Hf O O O Hf O Hf O Hf O O O Hf O Hf O Hf O O O Hf O O Hf O O Hf O Hf O O O Hf O O O O O Sc O O O O O O Sm Sc O O Sm Sc O Sc Sc Sc", "tags": "01110110100100100000110011110000010110001101001101000110001101001101100012212112121121211212222111121122221221122221211121122112121112212211212211111111111111111111", "positions_angstrom": [[3.617, 1.126, 7.429], [0.311, 2.124, 11.536], [8.096, 1.045, 12.031], [8.097, 0.837, 10.398], [2.63, 7.328, 5.602], [7.522, 6.285, 11.463], [3.073, 1.25, 11.429], [6.095, 4.151, 5.839], [7.152, 6.43, 13.006], [1.507, 3.139, 6.225], [9.418, 0.23, 6.056], [2.146, 8.345, 10.11], [2.141, 4.634, 5.986], [0.182, 6.115, 6.048], [5.971, 2.812, 10.204], [10.441, 2.784, 5.893], [6.279, 2.517, 6.03], [1.749, 6.162, 6.378], [7.219, 9.412, 6.908], [8.988, 1.961, 7.979], [3.497, 10.224, 11.44], [8.044, 10.24, 12.953], [2.459, 2.173, 5.328], [8.832, 9.543, 7.009], [5.579, 4.35, 12.339], [4.456, 7.905, 11.303], [8.58, 7.456, 10.915], [2.344, 8.372, 12.882], [9.32, 8.074, 6.613], [2.61, 7.685, 8.698], [4.846, 8.746, 6.369], [6.202, 2.205, 7.628], [6.778, 5.261, 6.83], [0.124, 1.62, 16.19], [9.443, 6.507, 6.984], [0.065, 1.404, 10.075], [9.5, 1.813, 12.421], [1.699, 2.822, 7.82], [9.465, 6.393, 8.616], [7.808, 2.2, 5.578], [0.983, 5.166, 12.07], [6.189, 6.284, 10.529], [3.26, 8.761, 6.146], [0.5, 6.136, 10.821], [5.09, 1.649, 5.313], [9.194, 1.832, 6.354], [2.847, 1.686, 9.914], [3.006, 8.678, 11.465], [9.324, 9.931, 8.507], [8.513, 5.093, 10.871], [3.969, 6.852, 9.012], [2.619, 8.9, 7.623], [6.53, 4.688, 8.33], [9.225, 2.386, 16.548], [5.667, 2.876, 11.792], [3.077, 2.262, 8.456], [6.088, 8.315, 7.275], [6.265, 6.781, 6.785], [9.511, 6.274, 10.227], [2.579, 5.282, 12.326], [3.602, 1.123, 5.798], [4.178, 2.185, 12.176], [8.343, 5.433, 6.485], [1.749, 6.509, 7.986], [6.822, 1.967, 12.459], [0.166, 5.476, 13.419], [5.746, 3.326, 8.707], [9.241, 0.911, 9.239], [5.19, 7.369, 9.941], [5.972, 8.356, 8.908], [3.092, 10.142, 5.295], [4.138, 3.494, 8.556], [4.118, 2.873, 19.609], [0.22, 7.899, 21.681], [0.269, 9.65, 23.636], [8.811, 0.564, 18.623], [1.635, 9.648, 22.161], [3.883, 9.615, 16.812], [10.266, 0.161, 15.593], [6.884, 2.641, 22.18], [0.003, 7.746, 19.546], [5.472, 0.896, 21.691], [7.784, 2.339, 17.945], [4.104, 4.766, 17.777], [9.475, 4.392, 23.272], [0.914, 1.457, 17.696], [8.327, 9.646, 23.701], [0.113, 4.451, 19.564], [4.806, 7.292, 14.341], [7.995, 4.391, 21.893], [1.421, 4.408, 17.967], [6.883, 6.142, 22.179], [3.07, 9.646, 23.695], [8.329, 6.146, 23.701], [1.634, 2.647, 22.158], [6.7, 9.551, 20.012], [5.466, 7.926, 19.603], [3.841, 2.334, 16.519], [6.51, 7.808, 17.88], [6.887, 9.643, 22.175], [1.298, 7.939, 18.028], [4.167, 4.19, 14.684], [5.513, 2.642, 23.652], [5.468, 4.391, 21.693], [1.633, 6.148, 22.161], [2.75, 7.899, 21.877], [6.994, 4.275, 18.107], [7.998, 7.893, 21.888], [9.474, 7.894, 23.271], [5.219, 0.655, 16.142], [6.442, 6.155, 19.997], [5.469, 7.887, 21.692], [8.328, 2.641, 23.705], [9.476, 0.895, 23.27], [5.514, 6.14, 23.652], [5.394, 4.197, 16.253], [0.218, 4.397, 21.68], [4.984, 0.982, 19.719], [6.417, 2.465, 16.222], [1.262, 2.387, 15.312], [0.271, 2.648, 23.637], [2.788, 9.364, 18.5], [9.352, 2.922, 19.297], [4.217, 4.396, 23.273], [5.513, 9.644, 23.642], [2.457, 6.186, 17.728], [1.399, 6.158, 19.953], [2.752, 0.896, 21.875], [6.126, 0.792, 18.091], [4.217, 7.895, 23.273], [2.139, 6.811, 15.87], [6.628, 2.51, 20.025], [0.001, 1.129, 19.507], [2.748, 4.4, 21.877], [0.27, 6.146, 23.638], [2.717, 2.759, 18.155], [0.223, 0.901, 21.679], [4.218, 0.894, 23.272], [1.03, 9.723, 19.87], [1.36, 2.684, 20.017], [8.0, 0.894, 21.885], [7.908, 6.219, 17.963], [3.071, 2.647, 23.688], [3.071, 6.149, 23.693], [3.168, 0.849, 18.703], [3.748, 7.436, 18.637], [8.972, 8.187, 18.399], [6.801, 7.214, 14.718], [9.288, 5.967, 19.6], [4.145, 9.538, 19.967], [8.727, 7.958, 14.979], [4.005, 0.539, 14.556], [9.442, 5.729, 16.9], [6.927, 10.023, 15.945], [3.244, 8.611, 14.812], [4.312, 5.599, 13.128], [0.641, 3.678, 11.457], [6.657, 5.744, 16.039], [10.406, 6.53, 15.191], [5.6, 4.248, 19.623], [1.679, 1.481, 12.255], [8.618, 9.914, 14.779], [7.545, 9.572, 18.069], [3.056, 2.35, 14.522]]}, "structure_after_r2SCAN": {"cell_angstrom": [10.5, 10.5, 29.0], "elements": "O Si Si O O Si Si O O Si O O O O O O Si Si O O O O O Si O O O O O Si O O Si Si Si O O O O O Si O Si O O Si O Si O O O O O O Si Si Si O Si O Si O O O O O Si Si Si O O O O O O O Hf O O Hf Hf O Hf O Hf O O Hf O O O Hf O O Hf O Hf O O Hf O O O O Hf O O O Hf Hf O O O Hf O Hf O Hf O O O Hf O Hf O Hf O O O Hf O O Hf O O Hf O Hf O O O Hf O O O O O Sc O O O O O O Sm Sc O O Sm Sc O Sc Sc Sc", "tags": "01110110100100100000110011110000010110001101001101000110001101001101100012212112121121211212222111121122221221122221211121122112121112212211212211111111111111111111", "positions_angstrom": [[3.617, 1.126, 7.429], [0.372, 2.092, 11.454], [8.157, 1.071, 11.984], [8.112, 0.883, 10.364], [2.63, 7.328, 5.602], [7.549, 6.248, 11.44], [3.105, 1.217, 11.411], [6.095, 4.151, 5.839], [7.187, 6.398, 12.984], [1.507, 3.139, 6.225], [9.418, 0.23, 6.056], [2.122, 8.36, 10.083], [2.141, 4.634, 5.986], [0.182, 6.115, 6.048], [5.983, 2.755, 10.181], [10.441, 2.784, 5.893], [6.279, 2.517, 6.03], [1.749, 6.162, 6.378], [7.219, 9.412, 6.908], [8.988, 1.961, 7.979], [3.522, 10.19, 11.46], [8.169, 10.23, 12.854], [2.459, 2.173, 5.328], [8.832, 9.543, 7.009], [5.683, 4.313, 12.286], [4.43, 7.88, 11.294], [8.624, 7.415, 10.928], [2.236, 8.318, 12.788], [9.32, 8.074, 6.613], [2.61, 7.685, 8.698], [4.846, 8.746, 6.369], [6.202, 2.205, 7.628], [6.778, 5.261, 6.83], [0.229, 1.504, 15.985], [9.443, 6.507, 6.984], [0.114, 1.316, 10.038], [9.543, 1.889, 12.351], [1.699, 2.822, 7.82], [9.465, 6.393, 8.616], [7.808, 2.2, 5.578], [1.105, 5.076, 11.909], [6.192, 6.294, 10.543], [3.26, 8.761, 6.146], [0.544, 6.1, 10.75], [5.09, 1.649, 5.313], [9.194, 1.832, 6.354], [2.878, 1.646, 9.904], [2.978, 8.66, 11.428], [9.324, 9.931, 8.507], [8.531, 5.057, 10.841], [3.969, 6.852, 9.012], [2.619, 8.9, 7.623], [6.53, 4.688, 8.33], [9.272, 2.174, 16.291], [5.712, 2.831, 11.764], [3.077, 2.262, 8.456], [6.088, 8.315, 7.275], [6.265, 6.781, 6.785], [9.538, 6.239, 10.21], [2.694, 5.264, 12.156], [3.602, 1.123, 5.798], [4.207, 2.169, 12.16], [8.343, 5.433, 6.485], [1.749, 6.509, 7.986], [6.849, 1.918, 12.459], [0.283, 5.248, 13.275], [5.746, 3.326, 8.707], [9.259, 0.905, 9.213], [5.191, 7.369, 9.932], [5.972, 8.356, 8.908], [3.092, 10.142, 5.295], [4.138, 3.494, 8.556], [4.141, 2.774, 19.396], [0.201, 7.794, 21.467], [0.25, 9.545, 23.422], [8.85, 0.446, 18.414], [1.615, 9.543, 21.947], [3.994, 9.6, 16.712], [10.506, 0.026, 15.367], [6.864, 2.537, 21.966], [0.03, 7.644, 19.323], [5.453, 0.792, 21.477], [7.841, 2.225, 17.705], [4.188, 4.711, 17.617], [9.456, 4.288, 23.058], [0.954, 1.335, 17.511], [8.308, 9.541, 23.487], [0.119, 4.354, 19.328], [4.851, 7.269, 14.233], [7.976, 4.286, 21.679], [1.474, 4.291, 17.775], [6.864, 6.038, 21.965], [3.051, 9.542, 23.481], [8.31, 6.041, 23.487], [1.615, 2.542, 21.944], [6.721, 9.462, 19.8], [5.495, 7.838, 19.387], [3.958, 2.268, 16.368], [6.519, 7.722, 17.657], [6.867, 9.539, 21.961], [1.33, 7.849, 17.817], [4.222, 4.162, 14.546], [5.494, 2.537, 23.438], [5.449, 4.286, 21.479], [1.614, 6.044, 21.947], [2.73, 7.794, 21.663], [7.028, 4.148, 17.913], [7.979, 7.789, 21.674], [9.454, 7.79, 23.057], [5.32, 0.602, 15.925], [6.468, 6.06, 19.78], [5.45, 7.782, 21.478], [8.309, 2.536, 23.491], [9.456, 0.79, 23.056], [5.495, 6.035, 23.438], [5.47, 4.121, 16.086], [0.199, 4.292, 21.466], [5.017, 0.886, 19.5], [6.502, 2.386, 15.983], [1.364, 2.368, 15.209], [0.251, 2.543, 23.423], [2.82, 9.278, 18.33], [9.38, 2.819, 19.04], [4.197, 4.291, 23.059], [5.494, 9.539, 23.428], [2.524, 6.06, 17.579], [1.423, 6.053, 19.738], [2.733, 0.791, 21.661], [6.181, 0.718, 17.878], [4.198, 7.79, 23.059], [2.232, 6.65, 15.734], [6.638, 2.404, 19.833], [0.024, 1.025, 19.3], [2.728, 4.295, 21.663], [0.25, 6.041, 23.424], [2.742, 2.636, 17.951], [0.204, 0.797, 21.465], [4.199, 0.79, 23.058], [1.043, 9.61, 19.688], [1.357, 2.592, 19.82], [7.981, 0.789, 21.671], [7.924, 6.11, 17.798], [3.052, 2.542, 23.474], [3.052, 6.044, 23.478], [3.158, 0.756, 18.565], [3.773, 7.354, 18.471], [8.983, 8.072, 18.206], [6.829, 7.238, 14.669], [9.307, 5.872, 19.453], [4.186, 9.449, 19.776], [8.782, 7.906, 14.902], [4.048, 0.497, 14.406], [9.503, 5.549, 16.829], [7.013, 9.924, 15.757], [3.224, 8.589, 14.72], [4.411, 5.6, 12.992], [0.801, 3.611, 11.241], [6.726, 5.681, 15.907], [10.464, 6.386, 15.038], [5.613, 4.146, 19.405], [1.709, 1.447, 12.24], [8.768, 9.851, 14.643], [7.568, 9.472, 17.851], [3.141, 2.341, 14.364]]}, "notes_on_the_results": {"known_limit": "Where our DFT code holds a lanthanide's 4f shell in the core, it uses pslibrary's PAW files with an added f projector. That projector was set by agreement with VASP, so a repeat in VASP isn't wholly independent. "}, "run_times": ["melt and quench of 2 cells with the learned potential PET-MAD, 64 runs (164 atoms): 2,531 to 5,647 s each on 4 vCPUs (AMD EPYC, Intel Xeon).", "r²SCAN relaxation in our DFT code, 128 runs (164 atoms): 131 to 772 s each on 16 vCPUs (AMD EPYC, Intel Xeon).", "HSE06 single point in our DFT code, 4 runs (164 atoms): 539 to 1,003 s each on 16 vCPUs (AMD EPYC, Intel Xeon)."]}